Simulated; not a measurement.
{"formula": "La3Mg2Ag3", "space_group": "P6_3/mcm", "property": "Bader charges", "method": {"name": "r²SCAN, with Bader's analysis of an all-electron density by linearised augmented plane waves (LAPW), on the structure that was relaxed by PAW", "program": "The DFT code, after a first analysis in the DFT code", "known_error": "LAPW is used since a first analysis by PAW showed a very flat density between the atoms. There a small change of the density can create, remove or multiply the electrons outside the atoms, and the DFT code warns that even a small error or strain can change an atom's charge by over 1 e. We give no figure for LAPW's own error, and these values are for one functional, one volume and one k-mesh, and for its default basis. A larger basis can still change or remove a faint maximum."}, "notes": ["A Bader charge is not an oxidation state: in a salt it's usually smaller, and in an alloy it also counts how the atoms share the space.", "Our own script averages the atoms' charges, and gives any maximum of the density on a bond between two like atoms of a non-metal or metalloid to those atoms.", "Electrons between the atoms, as in an electride, count as an atom's unless the density has a maximum there."], "values": {"mean_charges_e": {"La": 1.05, "Mg": 1.25, "Ag": -1.85}, "mean_basin_volumes_Å3": {"La": 28.5, "Mg": 9.9, "Ag": 35.3}, "electrons_outside_the_atoms_per_formula_unit": 0.11}, "structure": {"cell": {"a": 8.996, "c": 6.064}, "sites": [["La", "6g", 0.2629, 0, 0.25], ["Mg", "4d", "1/3", "2/3", 0], ["Ag", "6g", 0.5979, 0, 0.25]], "relaxed_in": "r²SCAN", "starting_structure": "a calculated one from the Alexandria database"}, "ground_state": {"method": "r²SCAN", "program": "dft", "energy_above_hull_meV_per_atom": 29, "magnetic_order": "none"}, "notes_on_the_results": {"notes": ["The density has maxima away from the nuclei, whose 0.11 electrons per formula unit belong to no atom.", "Those maxima are faint: on the way to a nearby nucleus the density falls by at most 0.24%. The charges of a formula unit's atoms add up to the electrons outside the atoms, and so depend on them too.", "A run by PAW on the same build, with a cutoff of 700 eV, has 0.10 electrons per formula unit outside the atoms, and the same charges within 0.02 e."]}, "run_times": {"this_property": ["r²SCAN single point with Bader charges (16 atoms, 288 k-points): 1.8 min on 4 vCPUs (Intel Xeon).", "r²SCAN all-electron LAPW single point with Bader charges (16 atoms, 288 k-points): 5.1 min on 4 vCPUs (Intel Xeon).", "r²SCAN single point with Bader charges (16 atoms, 288 k-points, 700 eV cutoff): 78 s on 4 vCPUs (Intel Xeon).", "Together these used 33 vCPU-minutes."]}}